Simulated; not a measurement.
{"formula": "Ca2ScGaS5", "space_group": "Cmc2_1", "property": "Pockels effect", "method": {"name": "r²SCAN perturbation theory for χ⁽²⁾, the Raman tensors, the Born charges and the vibrations at Γ, in a clamped cell at 0 K and at low optical frequency", "program": "The DFT code, with our own scripts for combining those by Veithen, Gonze and Ghosez's formula", "known_error": "In our tests on ten bulk crystals with gaps over 1.5 eV in r²SCAN, a main entry was typically 16% from the measured one and 0.6 to 1.3 times it, but three or four times off against films of AlN and GaN, and other entries were rougher."}, "notes": ["r is in Voigt's notation, with x, y and z along a, b and c. Symmetry gives the entries that aren't listed, and all change sign in the inverted crystal.", "Each largest value is over all polarisations of the light and directions of the field. The field's sense, which isn't given, is the one that makes r positive, and its parts' signs follow that.", "A field E changes the refractive index n by −n³rE/2.", "The remaining notes are on the crystal's structure and ground state.", "The gap in r²SCAN is typically 20 to 30% too narrow, by our tests."], "values": {"largest_r_pm_per_V": 1.34, "largest_n3r_pm_per_V": 18.0, "largest_n3r_over_the_permittivity_along_the_field_pm_per_V": 1.13, "of_the_largest_r": {"light_polarised": "at θ = 46° from z and φ = 90° from x", "field": "at θ = 79° from z and φ = 90° from x", "electrons_part_pm_per_V": 0.72, "ions_part_pm_per_V": 0.62, "clamped_permittivity_along_the_field": 16.4, "vibrations_that_give_most": [{"frequency_cm-1": 245, "part_pm_per_V": 0.31, "kinetic_energy": "67% on S and 26% on Ca"}, {"frequency_cm-1": 223, "part_pm_per_V": 0.3, "kinetic_energy": "71% on S and 24% on Sc"}, {"frequency_cm-1": 157, "part_pm_per_V": 0.26, "kinetic_energy": "52% on Ca, 22% on S, 16% on Sc and 10% on Ga"}]}, "of_the_largest_n3r_over_the_permittivity": {"light_polarised": "at θ = 65° from z and φ = 0° from x", "field": "at θ = 39° from z and φ = 0° from x", "refractive_index": 2.438, "r_pm_per_V": 1.23, "electrons_part_pm_per_V": 0.85, "ions_part_pm_per_V": 0.38, "clamped_permittivity_along_the_field": 15.8, "vibrations_that_give_most": [{"frequency_cm-1": 331, "part_pm_per_V": -0.31, "kinetic_energy": "84% on S and 10% on Ga"}]}, "r_pm_per_V": {"r42": -1.32, "r13": 1.2, "r51": 0.98, "r23": -0.46, "r33": -0.04}, "electrons_parts_pm_per_V": {"r42": -0.65, "r13": 0.77, "r51": 0.81, "r23": -0.66, "r33": -0.19}, "ions_parts_pm_per_V": {"r42": -0.67, "r13": 0.43, "r51": 0.17, "r23": 0.2, "r33": 0.16}, "refractive_indices_for_light_polarised": {"along a": 2.451, "along b": 2.368, "along c": 2.379}}, "structure": {"cell": {"a": 3.762, "b": 16.899, "c": 11.946}, "sites": [["Ca", "4a", 0, 0.1141, 0], ["Ca", "4a", 0, 0.1299, 0.3563], ["Sc", "4a", 0, 0.2108, 0.6486], ["Ga", "4a", 0, 0.4425, 0.2409], ["S", "4a", 0, 0.0482, 0.6309], ["S", "4a", 0, 0.289, 0.0045], ["S", "4a", 0, 0.3119, 0.3007], ["S", "4a", 0, 0.3567, 0.6725], ["S", "4a", 0, 0.497, 0.9045]], "relaxed_in": "r²SCAN", "starting_structure": "a calculated one from the Alexandria database"}, "ground_state": {"method": "r²SCAN", "program": "dft", "energy_above_hull_meV_per_atom": 31, "magnetic_order": "none"}, "notes_on_the_results": {"notes": ["The electrons' response keeps r²SCAN's own gap, which is about 2.1 eV on its k-mesh, though a mesh can miss the band edges. The cell is clamped, as above its acoustic resonances, so the part that a piezoelectric strain adds is left out.", "The product n³r is largest for about the same light and field as r."]}, "run_times": {"this_property": ["r²SCAN DFPT Raman tensors and χ⁽²⁾ with their ground state (18 atoms, 24 k-points, 162-point k-mesh for the density and further k-points of its own for the field's response): 13 min on 16 vCPUs (Intel Xeon).", "r²SCAN DFPT Γ-point phonons, permittivity and Born charges with their ground state (18 atoms, 81 k-points, further k-points of its own for the field's response): 93 s on 16 vCPUs (AMD EPYC).", "Together these used 3.8 vCPU-hours."]}}